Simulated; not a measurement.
{"formula": "InAlP2", "space_group": "I-42d", "property": "relaxed structure and ground state", "method": {"name": "vdW-DF-cx", "program": "VASP 6.6.1", "in_general": "The crystal is relaxed with density functional theory in VASP, a plane-wave PAW code, using vdW-DF-cx, a nonlocal van der Waals functional, with spin. DFT starts from a learned potential's guess (PET-MAD or PET-OMat) where that lies near the starting structure, and from the starting structure too where the guess goes far. A few collinear magnetic orders are tried wherever a moment survives, and the relaxation keeps the starting symmetry unless such an order lowers it. All this is at 0 K, for perfectly ordered crystals, without zero-point energy, spin–orbit coupling or a Hubbard U. VASP gives the energies, forces and stresses, and our own optimiser moves the atoms and the cell, with the stress corrected for the finite cutoff.", "caveats": ["The real crystal is zinc blende with In and Al at random. This is an ordered model of it, of the chalcopyrite type."]}, "structure": {"cell": {"a": 5.683, "c": 11.322}, "sites": [["In", "4a", 0, 0, 0], ["Al", "4b", 0, 0, 0.5], ["P", "8d", 0.2769, 0.25, 0.125]], "relaxed_in": "vdW-DF-cx", "starting_structure": "a calculated one from the Alexandria database", "before_relaxation": {"space_group": "I-42d", "cell": {"a": 5.725, "c": 11.394}, "sites": [["In", "4a", 0, 0, 0], ["Al", "4b", 0, 0, 0.5], ["P", "8d", 0.2781, 0.25, 0.125]]}}, "values": {"volume_Å3_per_atom": 22.85, "density_g_per_cm3": 3.7, "formation_energy_eV_per_atom": -0.403, "band_gap_eV": 1.65, "least_direct_gap_eV": 1.65, "magnetic_order": "none"}, "notes_on_the_results": {"notes": ["Relaxed InAlP₂: space group I-42d, 8 atoms in the primitive cell, 22.85 Å³ per atom, 3.70 g/cm³", "Neighbours: In has 4 P at 2.55 Å [InP₄ tetrahedron]. Al has 4 P at 2.37 Å [AlP₄ tetrahedron]. P has 2 Al at 2.37 Å and 2 In at 2.55 Å.", "Formation energy: −0.403 eV per atom, from tetragonal In (space group I4/mmm), fcc Al (space group Fm-3m) and black P (space group Cmce; measured enthalpies usually start from red P or else from white P, which lies higher).", "Magnetism: no moments survive from a start with parallel spins.", "Band gap (vdW-DF-cx): 1.65 eV, direct, at Γ."]}, "run_times": {"this_calculation": ["The learned potential PET-MAD, first guess at the structure, which DFT may not use (8 atoms): 18 s on 4 vCPUs (Intel Xeon).", "VASP, vdW-DF-cx single point, 2 runs (8 atoms): 25 s (32 k-points, spin-polarised, light settings) and 36 s (147 k-points) on 16 vCPUs.", "The learned potential PET-OMat, finite-difference Hessian to precondition DFT's relaxation (8 atoms): 7 s on 4 vCPUs (AMD EPYC).", "VASP, vdW-DF-cx relaxation (8 atoms, 32 k-points, 3 steps): 52 s on 16 vCPUs (AMD EPYC).", "VASP, vdW-DF-cx single point with band energies (8 atoms, 75 k-points, bands at 49 k-points): 57 s on 16 vCPUs (AMD EPYC).", "Together these used 47 vCPU-minutes."]}}